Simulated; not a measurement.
{"formula": "Ca3SnN", "space_group": "Pm-3m", "property": "magnetic ground state among collinear orders", "method": {"name": "r²SCAN", "program": "dft", "known_error": "On metals with no moment on V to Ni or in an f shell in our tests, it told rightly whether a magnet has a net moment or is an antiferromagnet in 4 of 7, gave moments to 7 of 18 that have no magnetic order, and made weak magnets' moments several times too large. Its competing phases and elements may have used one too. Put on one zero, their energies agreed within 0.13 meV per atom in nine of ten, but about one magnetic run in fifty ended in another state."}, "notes": ["The moments are spins alone, and a site's is that within a sphere whose radius is about 0.4 of its atom's shortest bond.", "The values with spin–orbit coupling rest on a further run, with no atom moved and the spins started along c. All the others leave it out."], "caution": "Some of these results are doubtful; see the notes after them.", "values": {"magnetic_order": "ferromagnetic", "kind_of_order_is_decided_in_this_method": true, "net_moment_μB_per_formula_unit": 0.44, "magnetisation_T": 0.044, "site_moments_μB": {"Sn": 0.2}, "spin_polarisation_at_fermi_level_percent": -34, "with_spin_orbit": {"sizes_of_spin_moments_μB": {"Sn": 0.09}, "net_spin_moment_μB_per_formula_unit": 0.22}, "without_it_on_the_same_k_points": {"sizes_of_spin_moments_μB": {"Sn": 0.27}, "net_spin_moment_μB_per_formula_unit": 0.65}, "list_of_orders": [{"order": "parallel spins", "energy_meV_per_magnetic_atom": 0}, {"order": "no moments", "energy_meV_per_magnetic_atom": 5.0}]}, "structure": {"cell": {"a": 4.885}, "sites": [["Ca", "3c", 0, 0.5, 0.5], ["Sn", "1a", 0, 0, 0], ["N", "1b", 0.5, 0.5, 0.5]], "relaxed_in": "r²SCAN", "starting_structure": "a calculated one from the Alexandria database"}, "ground_state": {"method": "r²SCAN", "program": "dft", "energy_above_hull_meV_per_atom": 0}, "notes_on_the_results": {"notes": ["By their coarse meshes of k-points, the list's energies can be several meV off.", "The polarisation is averaged over about 0.1 eV, and is negative since it favours the minority spin.", "Learned potentials relaxed some other structures of this formula and put them higher, and DFT didn't calculate them, so one may still be lower.", "DFT often gives a metal weak moments that the real one lacks, so this one's may not be real.", "This is the lowest state found from five collinear starts. The list's distances and energies, per Sn, are from rougher runs with fewer k-points, on the structure relaxed from parallel spins. With the full k-points, and relaxed only where that promised a gain, the best other state lies 7.1 meV per Sn higher.", "Its states at the Fermi level have no value with spin–orbit coupling, since the ground state and the further runs with it and without it don't all have the same net moment, which may or may not be the coupling's doing."]}}